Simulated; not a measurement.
{"what": "the F 1s, Si 2p and O 1s XPS lines at a defect", "defect": "a dangling bond on Si, backed by two Si and one O", "passivant": "F", "place": "1.3 Å into the Si from interface 1, Si(001) under SiO₂", "stack": "SiO₂ on Si(001)", "series": ["XPS lines: one dangling bond's passivants (at H133, a dangling bond on Si, backed by two Si and one O) in a stack of SiO₂ on Si(001), by the passivant", "XPS lines: F on the dangling bonds in a stack of SiO₂ on Si(001)"], "model": "The clean cell has 258 atoms and is 12.2 × 12.2 Å in the plane. It repeats 18 Å of Si and 12 Å of amorphous SiO₂, with no vacuum. In the plane the Si has r²SCAN's lattice constant (a = 5.444 Å). The film is one small, fully bonded network of about 2.3 g/cm³, which stands in for the glass. The channel's atoms with one, two and three bonds to O number 2, 6 and 2 at interface 1, and 4, 5 and 2 at interface 2. The cell is one of 48 networks that were annealed by switching bonds under a model of springs, with six H atoms on chosen sorts of site. The learned potential PET-MAD relaxed the lowest, and r²SCAN chose among eight for a low energy, a clean gap, a small field in the channel and a usual density. The cell was aged until 47 anneals and pushes with PET-MAD proposed nothing that r²SCAN put 0.01 eV lower. r²SCAN then relaxed its atoms and its period. A real interface has many local structures, and this is only one.", "method": "XPS binding energies by ΔSCF in VASP 6.6.1, with plane waves to 420 eV and PAW potentials, in the screened hybrid HSE06, the meta-GGA r²SCAN and the GGA PBEsol, each self-consistent. A binding energy is the total energy with one core electron taken from one atom, less the ground state's, with the atoms held. The valence electrons relax about the hole. The hole is spherical and has no spin, and the other core electrons are frozen, so there are no multiplets, spin–orbit splittings, satellites or widths. The structures were relaxed beforehand in our DFT code's HSE06. The runs have the one k-point (¼, ¼, ¼). The electron leaves the cell, and the hole's periodic images are removed by this study's own solution of Komsa and Pasquarello's model, with the layers' calculated optical permittivities. That leaves a lone hole at its nearest interface, with the thick layer on each side going on for ever, and with any layer of under 8.5 Å between them as it is. No layer has free carriers. The defect has the lowest form that a search found near its site, from starts that were built by rule or proposed by learned potentials. It's named as it was built, and its bonds show what it became. Only a few of the added and near atoms have a hole. Most near ones were picked for a bond to an added atom or for the largest change of their potential in our DFT code, so they aren't typical. Each charge has the spin that a search for lower electronic states found in our DFT code, and keeps it with the hole. Of the charges that stayed at the defect, those given are up to three that HSE06 has lowest as the Fermi level crosses the gap of Si, with the one at its top, and the neutral one of a bare O vacancy. None under −4 was tried, and those over +4 only for some impurities and added protons. The defect's own images are removed by that model too, with static permittivities, and its cell is lined up with the clean stack at the far atoms. The PAW files are F, H, O and Si_GW. VASP's warning from BRMIX comes once, as a charged cell's run starts from neutral atoms' densities, and is harmless there. Where mixing didn't settle, a run went on by direct minimisation, and any error from FEXCP is that first try's.", "known_errors": "Against measurements, this study's HSE06 values (r²SCAN's at metals) were off on average by 0.32 eV (28.4%) in 55 shifts of atoms at interfaces or defects (with the right sign in 50 of the 51 of 0.3 eV or more), 0.33 eV (12.1%) in 16 shifts between layers (with the right sign in 16 of the 16 of 0.3 eV or more) and 0.42 eV (42% of a typical shift of 1 eV) in 38 lines counted from another element's or from a metal's Fermi level. Our marks are 25% with nine right signs in ten for each of the first two groups, and 0.5 eV for the third. By those, the first misses. Without GeO₂'s values, whose miss led us to change Ge's PAW file, the first group was 0.29 eV (26.6%) off, and the first misses. 49 more measured values have no calculated one. A measured peak's assignment to a bonding is itself often inferred, and some were measured on another shell, as Ga's and Ge's 3d. Of the shifts in the first two groups, Si's 36 were 0.20 eV (10.8%) off; O's 12 were 0.50 eV (32.1%) off. As a test of the frozen core, HSE06's shifts between gas molecules were set against all-electron ΔSCF in PySCF: F 1s was, on average over 9 shifts, 0.05 eV (3%) off, mostly too large; Si 2p was, on average over 5 shifts, 0.26 eV (12%) too large; O 1s was, on average over 15 shifts, 0.02 eV (1%) off. In r²SCAN, a cell of twice the area moved six shifts in three clean stacks by up to 0.04 eV (4% of a shift of 1 eV), and a 4 × 4 mesh of k-points by up to 0.01. A shift between two layers includes this model's interface dipole. Its error can only be judged from the band offsets, which have the functional's own error too. In our DFT code's HSE06 its barrier for holes from Si into amorphous SiO₂, as a mean over its interfaces, is 0.74 eV (17%) under the median of 4 laboratories' measurements. Over this study's defects the size checks average 0.02, 0.03 and 0.07 eV at charges 0, ±1 and ±2 (about 9, 3 and 6% of the initial-state changes), though far-reaching forms have none. At ±3 and ±4, where few have one, the correction for the defect's images averages 0.4 eV (25%). No higher charge has one, so those are the least sure. ", "conventions": "A shift is positive where the binding energy is higher, and counts from a layer's mean line in the clean stack: Si 2p from that of the Si and O 1s from that of the amorphous SiO₂. A mean line is that of the layer's regular inner atoms, with their mean initial state and the mean screening of up to three of them. A shift's initial-state part is that of the core's Kohn–Sham level in the ground state, and its final-state part is the rest, which comes from how the hole is screened. Each binding energy is calculated as a difference from the same line in a gas, and put on an absolute scale by the measured F 1s at 694.23 eV in HF (as given in Huang, J. Chem. Theory Comput., 20, 7990, 2024), Si 2p at 107.3 eV in SiH₄ (as given in Ozaki, arXiv:1607.05544, 2016) and O 1s at 539.9 eV in H₂O (as given in Huang, J. Chem. Theory Comput., 20, 7990, 2024). A shift uses no measured value. The valence edge of Si is its bulk's, at the layer's middle in the clean stack, in each functional's own bands, and a crystal's includes spin–orbit coupling. Its distance from this cell's last filled level is our DFT code's, with r²SCAN's for PBEsol. A measurement from the Fermi level is higher by that level's height over the edge. An IAO charge is an atom's charge in our DFT code's intrinsic atomic orbitals, in HSE06, without the hole. Atoms keep their numbers in the clean stack. A depth counts from the plane that divides two layers, which an interface's own atoms can lie on either side of. Both interfaces are Si(001) under SiO₂. Added atoms follow the last. A change is an atom's binding energy with the defect, less its own in the clean stack. Places in Å count from the defect's centre, with z across the layers.", "mean_lines_of_the_clean_stack": [{"line": "Si 2p", "layer": "Si", "inner_atoms": 90, "of_which_a_hole_counts_in_the_mean": 1, "shift_eV": "the zero", "Si 2p binding energy from the valence edge of Si, eV": {"HSE06": 99.15, "r²SCAN": 99.29, "PBEsol": 99.62}, "standard_deviation_of_their_initial_state_shifts_in_PBEsol_eV": 0.07, "slope_of_the_layer's_initial_state_shifts_along_z_in_PBEsol_eV_per_nm": 0.03, "part of the line that is screening by the other layers, in the continuum model, eV": 0.02}, {"line": "Si 2p", "layer": "amorphous SiO₂", "inner_atoms": 23, "of_which_a_hole_counts_in_the_mean": 3, "shift_eV": {"HSE06": 4.09, "r²SCAN": 4.21, "PBEsol": 3.82}, "Si 2p binding energy from the valence edge of Si, eV": {"HSE06": 103.24, "r²SCAN": 103.5, "PBEsol": 103.43}, "standard_deviation_of_their_initial_state_shifts_in_PBEsol_eV": 0.13, "slope_of_the_layer's_initial_state_shifts_along_z_in_PBEsol_eV_per_nm": 0.11, "part of the line that is screening by the other layers, in the continuum model, eV": -0.22}, {"line": "O 1s", "layer": "amorphous SiO₂", "inner_atoms": 42, "of_which_a_hole_counts_in_the_mean": 3, "shift_eV": "the zero", "O 1s binding energy from the valence edge of Si, eV": {"HSE06": 532.3, "r²SCAN": 532.63, "PBEsol": 532.79}, "standard_deviation_of_their_initial_state_shifts_in_PBEsol_eV": 0.1, "slope_of_the_layer's_initial_state_shifts_along_z_in_PBEsol_eV_per_nm": 0.11, "part of the line that is screening by the other layers, in the continuum model, eV": -0.22}], "the_same_atoms_in_the_clean_stack": [{"atom": "Si128", "place": "1.2 Å into the Si from interface 1", "bonds_angstrom": {"H133": 1.486, "O181": 1.635, "Si112": 2.328, "Si117": 2.333}, "iao_charge": 0.69, "Si 2p shift, eV": {"HSE06": 0.97, "r²SCAN": 1.02, "PBEsol": 0.87}, "parts_of_PBEsol's_shift_eV": {"initial_state": 0.25, "final_state": 0.62}}, {"atom": "O181", "place": "0.7 Å into the Si from interface 1", "bonds_angstrom": {"Si130": 1.622, "Si128": 1.635}, "bond_angles_degrees": [148], "iao_charge": -0.89, "O 1s shift, eV": {"HSE06": -1.46, "r²SCAN": -1.46, "PBEsol": -1.42}, "parts_of_PBEsol's_shift_eV": {"initial_state": -0.08, "final_state": -1.34}}], "with_the_defect": [{"charge": "0", "net_spin_moment_mu_B": 0, "Fermi levels at which our DFT code's HSE06 has it lowest of the charges that stayed at the defect, in eV over the valence edge of Si where that layer comes nearest, in a gap of 1.13 eV": [0.0, 1.13], "place": "0.7 Å into the Si from interface 1", "new_bonds_angstrom": {"Si128–F259": 1.59}, "atoms_with_a_hole": [{"atom": "F259", "which": "added", "place": "at interface 1", "bonds_angstrom": {"Si128": 1.595}, "iao_charge": -0.54, "F 1s binding energy from the valence edge of Si, eV": {"HSE06": 685.25, "r²SCAN": 685.6, "PBEsol": 685.69}}, {"atom": "Si128", "which": "bonded to the added F", "place": "1.3 Å into the Si from interface 1", "bonds_angstrom": {"F259": 1.595, "O181": 1.62, "Si112": 2.324, "Si117": 2.327}, "iao_charge": 1.15, "Si 2p shift, eV": {"HSE06": 1.81, "r²SCAN": 1.85, "PBEsol": 1.63}, "parts_of_PBEsol's_shift_eV": {"initial_state": 0.87, "final_state": 0.76}, "change_eV": {"HSE06": 0.85, "r²SCAN": 0.83, "PBEsol": 0.76}, "parts_of_PBEsol's_change_eV": {"initial_state": 0.62, "final_state": 0.14}}, {"atom": "O181", "which": "2.0 Å from the defect's centre", "place": "0.7 Å into the Si from interface 1", "bonds_angstrom": {"Si128": 1.62, "Si130": 1.628}, "bond_angles_degrees": [148], "iao_charge": -0.89, "O 1s shift, eV": {"HSE06": -1.3, "r²SCAN": -1.3, "PBEsol": -1.28}, "parts_of_PBEsol's_shift_eV": {"initial_state": 0.04, "final_state": -1.32}, "change_eV": {"HSE06": 0.16, "r²SCAN": 0.16, "PBEsol": 0.15}, "parts_of_PBEsol's_change_eV": {"initial_state": 0.12, "final_state": 0.03}}], "near_atoms_angstrom": {"F259": [-0.14, 0.47, 0.63], "Si128": [0.14, -0.47, -0.63], "O181": [0.59, -1.93, -0.08], "Si112": [1.94, 0.28, -1.89], "Si117": [-1.8, -0.82, -1.87], "O256": [3.31, 1.06, 0.9], "Si130": [1.11, -3.43, -0.43], "O216": [-0.95, 3.43, 1.14], "O239": [-3.28, -1.72, 0.86], "Si123": [3.81, 0.4, -0.49], "Si127": [-3.72, -0.95, -0.53], "Si110": [1.35, 2.21, -3.09], "Si108": [-2.32, 1.05, -3.13], "O213": [0.44, 1.17, 3.86], "Si129": [-1.27, 3.86, -0.4], "O199": [-1.43, -0.73, 3.85], "Si107": [-1.16, -2.68, -3.19], "Si101": [2.53, -1.55, -3.21], "Si162": [-1.03, 0.74, 4.37]}, "PBEsol's initial-state changes of the near atoms' lines, with no hole, eV": {"Si128 2p": 0.62, "O181 1s": 0.12, "Si112 2p": 0.0, "Si117 2p": 0.0, "O256 1s": -0.01, "Si130 2p": 0.06, "O216 1s": -0.08, "O239 1s": 0.0, "Si123 2p": 0.02, "Si127 2p": 0.02, "Si110 2p": 0.01, "Si108 2p": 0.01, "O213 1s": -0.08, "Si129 2p": -0.02, "O199 1s": -0.05, "Si107 2p": 0.02, "Si101 2p": 0.03, "Si162 2p": -0.05}}], "agreement_of_the_functionals_on_the_changes": {"margin": 0.1, "all methods": {"on_each_atom's_sign": {"agree": 2, "disagree": 0}, "on_each_pair's_order": {"agree": 1, "disagree": 0}}, "r²SCAN against HSE06": {"on_each_atom's_sign": {"agree": 2, "disagree": 0}, "on_each_pair's_order": {"agree": 1, "disagree": 0}, "mean_difference": -0.01, "mean_absolute_difference_as_percent_of_the_mean_size": 2.0, "mean_absolute_difference_in_changes_between_atoms_as_percent_of_their_mean_size": 2.9}, "PBEsol against HSE06": {"on_each_atom's_sign": {"agree": 2, "disagree": 0}, "on_each_pair's_order": {"agree": 1, "disagree": 0}, "mean_difference": -0.05, "mean_absolute_difference_as_percent_of_the_mean_size": 9.9, "mean_absolute_difference_in_changes_between_atoms_as_percent_of_their_mean_size": 11.6}}, "median minutes for one hole on 32 CPUs, with each functional starting from the last one's orbitals": {"PBEsol": 4.4, "r²SCAN": 5.3, "HSE06": 21.1}, "run_times": ["single points of the ground state in VASP, in PBEsol, then r²SCAN, then HSE06, 2 runs (258 atoms): 2,171 to 2,461 s each on 32 vCPUs (Intel Xeon).", "single points with a core hole in VASP, in PBEsol, then r²SCAN, then HSE06, 12 runs (258 atoms): 1,188 to 2,900 s each on 32 vCPUs (AMD EPYC, Intel Xeon)."]}